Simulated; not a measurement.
{"formula": "C8H8AgF3N4O3S", "space_group": "P-1", "property": "Bader charges", "method": {"name": "r²SCAN+rVV10, with Bader's analysis of the density", "program": "our DFT code", "known_error": "In our tests on over 100 crystals, our DFT code's and VASP's mean charges of an element differed by 0.01 e in the median, and by about 0.3 e at most, in perchlorates, where our DFT code's match a calculation with all the electrons."}, "notes": ["Sites are numbered by element in the order of the structure's list, and are given only where an element's atoms differ by 0.05 e or more.", "A Bader charge is not an oxidation state: in a salt it's usually smaller, and in an alloy it also counts how the atoms share the space.", "Our own script averages the atoms' charges, and gives any maximum of the density on a bond between two like atoms of a non-metal or metalloid to those atoms.", "The remaining notes are on the crystal's structure and ground state.", "r²SCAN+rVV10 puts Cu's and Ag's filled d levels too high, so such a compound's gap is typically 0.6 to 1.1 eV too narrow, and can close."], "structure": {"cell": {"a": 8.232, "b": 8.414, "c": 9.093, "alpha": 95.04, "beta": 94.44, "gamma": 113.76}, "sites": [["Ag", "2i", 0.1924, 0.1024, 0.0358], ["C", "2i", 0.0119, 0.8984, 0.2764], ["C", "2i", 0.0871, 0.7393, 0.6348], ["C", "2i", 0.1181, 0.8503, 0.5139], ["C", "2i", 0.2406, 0.318, 0.7574], ["C", "2i", 0.233, 0.5797, 0.1479], ["C", "2i", 0.2708, 0.997, 0.5058], ["C", "2i", 0.2913, 0.0887, 0.3814], ["C", "2i", 0.4572, 0.248, 0.377], ["O", "2i", 0.2426, 0.8193, 0.9837], ["O", "2i", 0.4719, 0.9009, 0.1982], ["O", "2i", 0.4795, 0.7123, 0.9795], ["N", "2i", 0.0113, 0.1938, 0.6036], ["N", "2i", 0.1353, 0.1791, 0.8213], ["N", "2i", 0.1623, 0.0378, 0.266], ["N", "2i", 0.1728, 0.334, 0.6256], ["H", "2i", 0.0472, 0.2954, 0.3342], ["H", "2i", 0.0969, 0.6165, 0.5971], ["H", "2i", 0.1862, 0.8055, 0.7314], ["H", "2i", 0.3695, 0.4111, 0.8112], ["H", "2i", 0.3767, 0.0418, 0.5978], ["H", "2i", 0.4299, 0.3636, 0.4029], ["H", "2i", 0.4367, 0.7445, 0.5396], ["H", "2i", 0.5013, 0.2508, 0.2668], ["S", "2i", 0.3731, 0.7768, 0.0684], ["F", "2i", 0.1199, 0.6129, 0.2311], ["F", "2i", 0.1375, 0.4476, 0.0422], ["F", "2i", 0.3344, 0.5263, 0.2369]], "relaxed_in": "r²SCAN+rVV10", "starting_structure": "a measured one from the Crystallography Open Database"}, "values": {"mean_charges_e": {"Ag": 0.67, "C": 0.68, "O": -1.39, "N": -1.06, "H": 0.1, "S": 3.52, "F": -0.68}, "charges_of_unlike_sites_e": {"C1": 1.6, "C2": -0.02, "C3": 0.41, "C4": 1.1, "C5": 1.79, "C6": 0.02, "C7": 0.58, "C8": -0.02, "N1": -0.95, "N2": -1.25, "N3": -1.3, "N4": -0.72, "H1": 0.07, "H2": 0.08, "H3": 0.12, "H4": 0.17, "H5": 0.16, "H6": 0.07, "H7": 0.04, "H8": 0.1}, "mean_basin_volumes_Å3": {"Ag": 21.0, "C": 8.0, "O": 17.1, "N": 12.7, "H": 6.0, "S": 4.7, "F": 14.5}}, "ground_state": {"method": "r²SCAN+rVV10", "program": "our DFT code", "energy_above_hull_meV_per_atom": 277, "magnetic_order": "none"}, "notes_on_the_results": {"notes": ["The remaining notes are on the crystal's structure and ground state.", "Its volume ends 5% smaller than in the measured structure from which it began. The calculation leaves out thermal and zero-point expansion."]}, "run_times": {"this_property": ["Our DFT code, r²SCAN+rVV10 single point with Bader charges (56 atoms, 64 k-points): 46 s on 16 vCPUs (AMD EPYC)."]}}